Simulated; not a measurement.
{"formula": "La2MgZnS5", "space_group": "Cmc2_1", "property": "surface energy and band edges", "of": {"face": "(0 1 0)", "termination": "S, with S at 0.88 Å beneath it as cut"}, "method": {"name": "r²SCAN on a slab, with HSE06 for the band edges that are marked so", "program": "dft", "known_error": "In our tests on ten faces, ionisation energies were on average 0.4 eV off in HSE06 and 0.8 in r²SCAN, and up to 1.1 and 1.7 too low (MgO), and seven faces' affinities 0.3 and 0.4 eV off on average, and up to 0.9 and 1.2; the surface energy is untested."}, "notes": ["The cut isn't flat, but goes round some atoms.", "The cut breaks 13.0 La–S (2.96 to 3.17 Å) bonds per nm², for the two new faces together.", "The slab is bare and stoichiometric. A learned potential (PET-OMat) chose its cut and starting positions, from which r²SCAN relaxed it, with its middle held. A reconstruction may have been missed.", "The remaining notes are on the crystal's structure and ground state.", "The gap in r²SCAN is typically 20 to 30% too narrow, by our tests."], "values": {"surface_energy_J_per_m2": 0.62, "ionisation_energy_eV": 6.21, "electron_affinity_eV": 4.64, "ionisation_energy_hse06_eV": 6.55, "electron_affinity_hse06_eV": 4.54, "gap_at_face_eV": 1.57, "tensile_surface_stress_averaged_over_directions_N_per_m": 0.9, "outer_atoms_move_out_from_slab_middle_A": {"S": -0.1}}, "structure": {"cell": {"a": 3.962, "b": 16.786, "c": 11.634}, "sites": [["La", "4a", 0, 0.1153, 0], ["La", "4a", 0, 0.1325, 0.3841], ["Mg", "4a", 0, 0.2045, 0.6759], ["Zn", "4a", 0, 0.4448, 0.2333], ["S", "4a", 0, 0.0493, 0.6332], ["S", "4a", 0, 0.2888, 0.0263], ["S", "4a", 0, 0.3123, 0.3279], ["S", "4a", 0, 0.3547, 0.687], ["S", "4a", 0, 0.4968, 0.9119]], "relaxed_in": "r²SCAN", "starting_structure": "a calculated one from the Alexandria database", "slab": {"atoms": 54, "thickness_A": 25.2, "surface_cell": {"a": 3.96, "b": 11.63, "gamma": 90.0}}}, "ground_state": {"method": "r²SCAN", "program": "dft", "energy_above_hull_meV_per_atom": 15, "magnetic_order": "none"}, "notes_on_the_results": {"notes": ["Another cut of this face gives 0.54 J/m²."]}, "run_times": {"this_property": ["The learned potential PET-OMat, first guess at the structure, which DFT may not use (18 atoms): 9 s on 4 vCPUs (Intel Xeon).", "The learned potential PET-OMat, screening and relaxations of candidate slabs, 4 runs (at most 128 atoms): from 46 s (1 face) to 6.8 min (14 faces) on 16 vCPUs, summing to 11 min.", "r²SCAN relaxation in a fixed cell, 6 runs (cell with vacuum): from 21 s (36 atoms, 10 k-points, 4 steps) to 1.9 min (162 atoms, 2 k-points, 8 steps) on 16 vCPUs, summing to 4.8 min.", "r²SCAN single point, 7 runs: from 14 s (18 atoms, 36 k-points) to 36 s (18 atoms, 48 k-points) on 4 vCPUs, summing to 2.9 min.", "r²SCAN single point, 20 runs: from 10 s (36 atoms, 3×3×3 k-mesh) to 8.0 min (72 atoms, 49 k-points, cell with vacuum) on 16 vCPUs, summing to 35 min.", "r²SCAN single point with band energies, 3 runs (cell with vacuum): from 73 s (54 atoms, 12 k-points, bands at 21 k-points) to 7.5 min (162 atoms, 4 k-points, bands at 12 k-points) on 16 vCPUs, summing to 11 min.", "r²SCAN single point with band energies, 2 runs (18 atoms, bands at 1 k-point): 8 s (20 k-points) and 9 s (24 k-points) on 4 vCPUs (AMD EPYC).", "HSE06 single point with band energies (18 atoms, 24 k-points, bands at 1 k-point): 24 s on 16 vCPUs (AMD EPYC).", "HSE06 single point, 3 runs (cell with vacuum): from 77 s (36 atoms, 8 k-points) to 3.3 min (108 atoms, 2 k-points) on 16 vCPUs, summing to 7.3 min.", "Together these used 19 vCPU-hours.", "These runs were for 7 cuts of its faces together."]}}